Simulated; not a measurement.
{"material": "amorphous SiO₂/largely crystalline HfO₂ with an oxide layer of Ho, at 10.9×10¹⁴ cations/cm²", "family": "thinner and thicker dipole layers between amorphous silica and largely crystalline hafnia", "design": {"dopant": "Ho", "codopant": null, "share": 50, "cations": 12}, "added_cations_1e14_per_cm2": {"Ho": 10.88}, "method": "Learned potentials made this structure. NEP89 quenched the two films, and PET-MAD relaxed them, and then, with every mass set to 25 u, melted the middle of the stack at 5000 K, held it at 3200 K for 4.5 ps, cooled it to 1400 K in 9 ps and then to 100 K, and relaxed it. r²SCAN in our DFT code at 500 eV (PAW, Γ point, dipole correction) then relaxed it for up to 12 steps, towards 0.12 eV/Å. Atoms tagged 0 stayed where the potentials put them, and those tagged 2 moved as one body. The undoped stacks' and crystalline oxides' values were calculated beforehand in our DFT code, with the same PAW files. A threshold shift is the vacuum step of a blank, which is the same stack with a layer of HfO₂, less this stack's. The learned potential is poor for open 4f shells, so it melted Y in place of Ho, and only the DFT relaxation tells the two apart. There Ho is trivalent, with its 4f electrons held in the core, so their levels are left out of the gap. The blank's layer has as many cations as this one. What HSE06 adds to the blank is taken from a blank with eight. No cell was tested for whether bonds still join the silica to the hafnia.", "check_against_measurements": "At this dose the method failed its check. With La, Al and Y, mean shifts from the blank were 0.37 V off, where predicting no shift gives 0.29, though the three came out in the measured order. From the stack with no layer, which wasn't the check's zero, they were 0.20 V off. The measured values were interpolated or scaled from other doses, and the other elements and quantities are unchecked at this one. No measured shift was compared for Ho.", "limits": "There is no silicon channel, gate metal or fixed charge, and the layer was put at the interface by hand. The potentials have no explicit long-range electrostatics. PET-MAD's energies favour large dipoles more than r²SCAN's do, so it probably exaggerates differences between layers. The slab's free faces can set its gap. The melt's height is fixed by an assumed volume for each oxide, which the added thickness mostly repeats.", "note": "This is one small glass. Its step scatters from glass to glass by 0.6 to 1.2 V, depending on the layer, so only the mean of many is a prediction. A state's shares are as our DFT code divides it among the atoms, and another division would give other shares.", "caution": "Some of these results are doubtful; see the notes after them.", "zero_of_the_shifts": "The blank only adds HfO₂ to HfO₂, which should shift nothing, yet its vacuum step lies 0.41 ± 0.05 V from that of the stack with no layer, for an unknown cause. So the zero of these shifts is unsure by about that much, and those from the blank were mostly more negative than the measured ones.", "threshold_shift_of_all_cells_V": {"mean": -0.715, "standard_error": 0.075, "cells": 128, "mean_from_the_stack_with_no_layer": -0.305}, "r2SCAN": {"vacuum_step_hafnia_less_silica_eV": -2.326, "slab_gap_eV": 3.815, "highest_filled_state_shares": {"O": 0.95, "Si": 0.04, "Hf": 0.0, "Ho": 0.01}, "lowest_empty_state_shares": {"O": 0.4, "Si": 0.0, "Hf": 0.6, "Ho": 0.01}, "threshold_shift_V": 1.229, "largest_force_left_eV_per_angstrom": 0.095, "dopants": {"Ho": {"effective_coordination_number": 5.44, "oxygen_bond_angstrom": 2.261, "share_of_its_oxygens_on_Si": 0.48, "share_of_its_oxygens_on_Hf": 0.48}}, "Si_O_Si_bridges": 38, "oxygens_on_one_Si": 20, "O_O_bonds": 0}, "structure_from_the_learned_potentials": {"cell_angstrom": [10.5, 10.5, 31.0], "elements": "O O Si O Si Si Si O O O O Si O O O O O O O Si O Si O Si O Si Si O O Si O Si O O O O O Si O O Si O Si Si O O Si O O O O Si Si O O O Si O Si O O O O O O O O Si O Si Si O O O O O Hf O O Hf Hf Hf O O Hf O O O O O Hf O O Hf Hf Hf Hf O O O O O Hf O Hf O O O Hf O O O O O O O Hf Hf Hf Hf Hf O Hf Hf O O O O O O Hf O O Hf O O O Hf O O Hf O O O O O O O O Ho O Ho O Ho O O O O Ho O Ho O Ho Ho Ho Ho Ho O O Ho O O O Ho", "tags": "101011100100100101101010100100100100001110111010000001001110011101100010112121111111211222211212121111211221211222221111112121111111211112211111111111111111111111111111111111", "positions_angstrom": [[3.444, 1.22, 10.126], [4.858, 1.587, 7.766], [4.922, 6.789, 9.657], [4.294, 5.002, 6.845], [1.199, 3.711, 11.622], [3.721, 0.715, 11.663], [7.958, 3.102, 15.067], [9.667, 4.363, 6.249], [8.791, 8.791, 8.392], [2.516, 0.581, 12.771], [9.619, 6.216, 7.912], [8.195, 3.984, 6.87], [3.98, 6.007, 10.707], [8.882, 0.385, 5.298], [7.023, 5.058, 6.514], [0.627, 2.225, 11.077], [2.601, 3.229, 6.033], [10.002, 6.977, 15.704], [8.512, 2.76, 10.985], [2.325, 1.642, 6.134], [2.147, 4.874, 15.45], [7.65, 1.052, 6.143], [6.807, 6.644, 16.464], [9.894, 7.629, 8.649], [4.146, 9.595, 11.701], [5.708, 5.776, 7.101], [1.197, 8.036, 6.373], [0.53, 4.893, 10.763], [0.794, 8.129, 7.97], [0.125, 5.529, 6.818], [5.801, 7.839, 10.511], [8.999, 10.402, 8.398], [2.305, 1.253, 7.737], [5.278, 4.875, 12.715], [0.942, 1.291, 5.391], [7.701, 0.554, 7.695], [5.988, 5.991, 8.689], [3.509, 1.893, 8.644], [6.791, 9.884, 11.857], [9.892, 6.162, 12.765], [3.817, 5.216, 12.11], [0.524, 9.231, 5.52], [5.609, 8.829, 11.765], [9.693, 8.448, 15.065], [0.711, 3.595, 13.169], [8.339, 3.732, 8.466], [3.307, 5.882, 14.958], [3.242, 3.494, 8.653], [4.696, 9.592, 7.21], [5.389, 7.23, 6.44], [7.774, 2.646, 6.091], [4.857, 0.524, 6.508], [4.173, 8.086, 7.117], [8.426, 5.32, 10.662], [3.883, 7.493, 8.611], [3.593, 0.827, 5.525], [7.856, 3.956, 9.982], [9.356, 9.645, 16.188], [9.844, 5.974, 11.177], [1.544, 5.079, 7.478], [6.196, 0.616, 5.61], [9.41, 0.83, 12.529], [6.322, 3.718, 10.255], [10.043, 7.312, 10.241], [0.556, 6.672, 5.752], [9.328, 0.503, 9.865], [2.82, 3.945, 11.738], [10.387, 0.167, 5.878], [2.803, 8.039, 6.257], [2.924, 4.26, 7.248], [9.585, 1.528, 11.081], [10.269, 0.291, 7.488], [4.952, 2.746, 22.291], [7.607, 2.81, 21.346], [6.029, 4.516, 23.879], [7.243, 6.149, 21.159], [1.754, 6.262, 24.855], [3.159, 7.365, 15.69], [5.679, 4.428, 19.46], [1.636, 6.371, 20.962], [5.122, 6.154, 20.282], [2.826, 8.008, 17.748], [10.444, 0.89, 17.78], [8.384, 7.958, 22.828], [9.439, 1.013, 24.633], [9.874, 2.872, 20.134], [0.352, 1.053, 21.542], [6.027, 1.015, 23.886], [8.225, 2.763, 24.98], [3.084, 8.014, 24.817], [6.917, 6.268, 23.26], [0.881, 8.512, 17.509], [5.182, 0.808, 19.273], [1.754, 9.759, 24.859], [4.002, 7.989, 23.011], [6.918, 2.764, 23.261], [1.262, 2.81, 21.044], [8.223, 6.258, 24.976], [4.682, 6.575, 18.291], [6.157, 8.085, 19.978], [9.778, 9.674, 20.09], [1.586, 1.575, 15.655], [9.441, 4.514, 24.62], [8.394, 1.018, 22.961], [8.794, 1.143, 20.912], [3.08, 1.012, 24.806], [0.002, 2.756, 23.917], [7.23, 2.016, 14.134], [6.917, 9.766, 23.264], [8.454, 4.64, 22.887], [2.579, 6.262, 23.0], [8.223, 9.76, 24.986], [0.002, 6.261, 23.92], [0.001, 9.759, 23.929], [6.027, 8.015, 23.887], [0.714, 4.509, 25.693], [4.002, 4.494, 22.991], [3.981, 1.01, 22.976], [6.385, 7.994, 17.853], [8.93, 4.671, 20.78], [4.448, 9.7, 20.105], [8.518, 4.825, 18.83], [9.439, 8.014, 24.629], [8.295, 8.038, 20.691], [3.082, 4.515, 24.805], [1.827, 6.551, 18.948], [5.462, 8.036, 13.221], [2.548, 9.749, 22.974], [8.325, 8.344, 14.198], [3.166, 0.842, 21.081], [8.883, 10.047, 18.147], [4.98, 9.749, 22.25], [0.714, 1.014, 25.702], [0.974, 10.279, 16.444], [9.806, 6.574, 20.378], [3.634, 7.685, 20.946], [3.448, 4.833, 20.976], [1.753, 2.761, 24.853], [0.713, 8.008, 25.701], [8.374, 8.012, 18.567], [1.324, 9.842, 21.021], [5.029, 6.241, 22.454], [0.973, 8.072, 21.667], [2.488, 2.8, 22.906], [4.61, 9.062, 18.09], [0.198, 4.437, 17.214], [7.889, 4.57, 14.329], [4.895, 1.579, 12.291], [4.794, 5.344, 15.315], [6.338, 3.038, 12.274], [2.504, 9.474, 19.415], [4.352, 2.739, 19.795], [6.954, 9.851, 17.316], [3.616, 9.251, 14.227], [7.279, 3.16, 16.565], [2.957, 9.86, 16.412], [0.576, 4.658, 21.414], [2.155, 2.867, 19.313], [10.163, 6.441, 18.023], [9.532, 2.803, 15.314], [6.635, 6.414, 14.265], [5.316, 10.269, 14.941], [0.71, 1.441, 13.637], [2.078, 3.25, 17.005], [7.293, 10.299, 13.829], [9.187, 2.943, 17.866], [10.349, 5.012, 14.622], [0.569, 9.33, 14.568], [4.288, 2.847, 17.426], [5.022, 0.536, 16.995], [7.526, 9.899, 21.308], [3.112, 6.123, 13.32], [8.116, 1.164, 18.997], [5.743, 4.672, 17.248]]}, "structure_after_r2SCAN": {"cell_angstrom": [10.5, 10.5, 31.0], "elements": "O O Si O Si Si Si O O O O Si O O O O O O O Si O Si O Si O Si Si O O Si O Si O O O O O Si O O Si O Si Si O O Si O O O O Si Si O O O Si O Si O O O O O O O O Si O Si Si O O O O O Hf O O Hf Hf Hf O O Hf O O O O O Hf O O Hf Hf Hf Hf O O O O O Hf O Hf O O O Hf O O O O O O O Hf Hf Hf Hf Hf O Hf Hf O O O O O O Hf O O Hf O O O Hf O O Hf O O O O O O O O Ho O Ho O Ho O O O O Ho O Ho O Ho Ho Ho Ho Ho O O Ho O O O Ho", "tags": "101011100100100101101010100100100100001110111010000001001110011101100010112121111111211222211212121111211221211222221111112121111111211112211111111111111111111111111111111111", "positions_angstrom": [[3.394, 1.2, 10.097], [4.858, 1.587, 7.766], [4.935, 6.803, 9.628], [4.294, 5.002, 6.845], [1.172, 3.729, 11.532], [3.709, 0.718, 11.614], [7.903, 3.125, 14.885], [9.667, 4.363, 6.249], [8.791, 8.791, 8.392], [2.503, 0.54, 12.709], [9.619, 6.216, 7.912], [8.195, 3.984, 6.87], [3.964, 6.015, 10.627], [8.882, 0.385, 5.298], [7.023, 5.058, 6.514], [0.585, 2.224, 11.048], [2.601, 3.229, 6.033], [9.978, 7.021, 15.509], [8.477, 2.794, 10.971], [2.325, 1.642, 6.134], [2.11, 4.942, 15.273], [7.65, 1.052, 6.143], [6.767, 6.692, 16.201], [9.894, 7.629, 8.649], [4.148, 9.607, 11.628], [5.708, 5.776, 7.101], [1.197, 8.036, 6.373], [0.46, 4.889, 10.691], [0.794, 8.129, 7.97], [0.125, 5.529, 6.818], [5.825, 7.858, 10.46], [8.999, 10.402, 8.398], [2.305, 1.253, 7.737], [5.236, 4.861, 12.615], [0.942, 1.291, 5.391], [7.701, 0.554, 7.695], [5.988, 5.991, 8.689], [3.509, 1.893, 8.644], [6.773, 9.923, 11.834], [9.868, 6.17, 12.716], [3.786, 5.204, 11.994], [0.524, 9.231, 5.52], [5.616, 8.85, 11.705], [9.682, 8.462, 14.799], [0.727, 3.627, 13.089], [8.339, 3.732, 8.466], [3.264, 5.94, 14.769], [3.242, 3.494, 8.653], [4.696, 9.592, 7.21], [5.389, 7.23, 6.44], [7.774, 2.646, 6.091], [4.857, 0.524, 6.508], [4.173, 8.086, 7.117], [8.365, 5.351, 10.637], [3.883, 7.493, 8.611], [3.593, 0.827, 5.525], [7.814, 3.978, 9.957], [9.297, 9.734, 15.849], [9.8, 5.982, 11.135], [1.544, 5.079, 7.478], [6.196, 0.616, 5.61], [9.365, 0.862, 12.506], [6.283, 3.705, 10.207], [10.036, 7.329, 10.238], [0.556, 6.672, 5.752], [9.302, 0.511, 9.859], [2.791, 3.942, 11.612], [10.387, 0.167, 5.878], [2.803, 8.039, 6.257], [2.924, 4.26, 7.248], [9.526, 1.55, 11.056], [10.269, 0.291, 7.488], [4.886, 2.867, 21.933], [7.539, 2.925, 20.995], [5.957, 4.637, 23.519], [7.177, 6.252, 20.818], [1.682, 6.383, 24.496], [3.092, 7.428, 15.467], [5.604, 4.523, 19.178], [1.542, 6.478, 20.644], [5.043, 6.258, 19.952], [2.762, 8.093, 17.48], [10.372, 0.959, 17.502], [8.313, 8.075, 22.475], [9.367, 1.134, 24.273], [9.815, 2.976, 19.806], [0.284, 1.165, 21.222], [5.955, 1.136, 23.526], [8.153, 2.884, 24.62], [3.011, 8.135, 24.457], [6.845, 6.389, 22.9], [0.808, 8.597, 17.263], [5.136, 0.908, 18.95], [1.682, 9.88, 24.499], [3.925, 8.11, 22.656], [6.845, 2.886, 22.901], [1.197, 2.916, 20.713], [8.151, 6.379, 24.616], [4.62, 6.669, 17.986], [6.102, 8.183, 19.649], [9.702, 9.776, 19.769], [1.554, 1.654, 15.459], [9.369, 4.635, 24.261], [8.316, 1.136, 22.606], [8.736, 1.255, 20.563], [3.007, 1.132, 24.447], [-0.07, 2.877, 23.557], [7.157, 1.98, 14.049], [6.845, 9.886, 22.904], [8.379, 4.752, 22.538], [2.505, 6.382, 22.65], [8.15, 9.88, 24.626], [-0.071, 6.382, 23.56], [-0.071, 9.88, 23.569], [5.954, 8.136, 23.528], [0.642, 4.63, 25.333], [3.932, 4.612, 22.638], [3.91, 1.134, 22.622], [6.329, 8.088, 17.529], [8.868, 4.777, 20.442], [4.4, 9.814, 19.774], [8.466, 4.936, 18.51], [9.367, 8.135, 24.269], [8.233, 8.145, 20.346], [3.009, 4.636, 24.445], [1.753, 6.623, 18.643], [5.406, 8.013, 13.116], [2.476, 9.876, 22.618], [8.298, 8.316, 13.969], [3.108, 0.98, 20.734], [8.807, 10.148, 17.811], [4.912, 9.867, 21.906], [0.642, 1.135, 25.342], [0.924, 10.338, 16.18], [9.754, 6.686, 20.066], [3.561, 7.799, 20.602], [3.367, 4.955, 20.643], [1.681, 2.882, 24.494], [0.641, 8.129, 25.341], [8.31, 8.11, 18.237], [1.238, 9.951, 20.67], [4.954, 6.364, 22.118], [0.904, 8.196, 21.345], [2.42, 2.916, 22.561], [4.559, 9.155, 17.791], [0.148, 4.525, 16.945], [7.807, 4.54, 14.071], [4.846, 1.623, 12.23], [4.751, 5.424, 15.126], [6.304, 3.049, 12.221], [2.448, 9.592, 19.097], [4.287, 2.822, 19.451], [6.883, 9.945, 16.952], [3.536, 9.242, 14.001], [7.235, 3.263, 16.375], [2.901, 9.928, 16.16], [0.504, 4.757, 21.098], [2.104, 2.97, 18.997], [10.115, 6.527, 17.734], [9.475, 2.854, 15.157], [6.611, 6.407, 14.043], [5.23, 10.271, 14.712], [0.712, 1.479, 13.464], [2.039, 3.319, 16.75], [7.272, 10.288, 13.808], [9.149, 3.034, 17.578], [10.323, 5.006, 14.514], [0.579, 9.316, 14.335], [4.237, 2.934, 17.165], [4.91, 0.607, 16.682], [7.445, 10.008, 20.959], [3.057, 6.15, 13.145], [8.053, 1.268, 18.667], [5.702, 4.734, 16.995]]}, "notes_on_the_results": {"known_limit": "Where our DFT code holds a lanthanide's 4f shell in the core, it uses pslibrary's PAW files with an added f projector. That projector was set by agreement with VASP, so a repeat in VASP isn't wholly independent. "}, "run_times": ["melt and quench of 2 cells with the learned potential PET-MAD, 64 runs (174 atoms): 2,765 to 5,926 s each on 4 vCPUs (AMD EPYC, Intel Xeon).", "r²SCAN relaxation in our DFT code, 128 runs (174 atoms): 174 to 1,104 s each on 16 vCPUs (AMD EPYC, Intel Xeon).", "HSE06 single point in our DFT code, 4 runs (174 atoms): 585 to 1,023 s each on 16 vCPUs (AMD EPYC, Intel Xeon)."]}